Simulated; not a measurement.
{"subject": "Diffusion of one Al adatom on bare CoSi₂(111), ending in a Si–Co–Si trilayer", "series": ["Adatoms on bare CoSi₂(111), ending in a Si–Co–Si trilayer, in which the adatom changes", "Al adatoms on bare faces of compounds and semiconductors, in which the substrate changes"], "substrate": "The cell has Co₂₇Si₅₄ and one adatom, in 11.26 × 11.26 Å at 120°, and is 23.1 Å high. The slab was cut from the bulk crystal, with 3 Si–Co–Si trilayers. The lowest is held at the bulk's places. Its lattice constants are r²SCAN+rVV10's. The clean slab was relaxed in each semilocal method, also from one random shake, which found nothing lower by over 0.02 eV.", "method": {"r²SCAN+rVV10": "Plane-wave PAW in the DFT code, with a cutoff of 510 eV (the middle of a smooth one), 3 × 3 k-points centred on Γ, Gaussian smearing of 0.15 eV extrapolated to zero, and a dipole correction. Sites and saddles were run without spin, unless a test of each found a lower magnetic state. Each site and saddle is converged to 0.03 eV/Å on DFT's own forces, and each saddle's DFT curvature along its path is negative or nearly zero, unless a doubt says otherwise. Forces had an SCF tolerance of 1e-6 eV an atom, which is looser than the default. Each energy had the default, and the program's search for lower electronic states.", "rev-vdW-DF2": "Converged in the same way in the same cell, with a cutoff of 420 eV. Its points began at r²SCAN+rVV10's, and it had no search of its own for other sites or paths.", "RPBE": "Converged in the same way in the same cell, with a cutoff of 420 eV. Its points began at r²SCAN+rVV10's, and it had no search of its own for other sites or paths.", "search": "The learned potential PET-OMat-S v1.0.0 and then PET-OMAD-S v1.0.0, corrected to this case's 17 r²SCAN+rVV10 points, proposed the structures. From 7 unlike places it found 2 sites and traced 2 paths between sites. Exchange with the surface's atoms isn't covered. Every energy here is DFT's, but which sites a saddle joins, and the stability of each point in other directions, rest on that corrected potential.", "left_out": "The energies have no zero-point or thermal part, and no spin–orbit coupling. The cell is neutral, and the surface has no defects but those named."}, "known_errors": ["Against 87 measured barriers on flat faces, mostly of metals, r²SCAN+rVV10's median error is 26% (0.08 eV), more often too high than too low, which misses our mark of 20%. Between cases that share an adatom or a substrate and differ by over 0.1 eV, it has the right order in 169 of 186 pairs, with a mean error of 47% of the mean difference. The measurements have errors too, and those of different laboratories sometimes differ severalfold. Only 9 of them aren't on metals (Ge(001), Si(001), TiO2(110), graphene), and there the median error is 31% (0.09 eV), or 26% in PBEsol.", "Against 26 measured adsorption energies of metal atoms, nearly all on metals, r²SCAN+rVV10's median error is 26% (0.53 eV; always guessing the measured median gives 15%), and it binds too strongly in 21. That misses our mark of 10%.", "A harder search from other starts, begun on another potential, was made for 19 random cases of this sort (4 slower ones, on the less symmetric faces above all, had not ended, and may do worse). It changed 1 of 18 barriers by over 0.03 eV (+0.12 eV), and 3 more had a value in only one of the searches. Rearranged structures are only met by chance, and it met one over 0.1 eV below the usual search's lowest in 4 of those cases. In one its lowest site was 0.1 eV (3%) lower.", "Thicker or wider slabs of this sort weren't tried with an adatom."], "meanings": "An adsorption energy is from the clean slab and the free atom, and is negative where the atom binds. A barrier for hopping is the highest saddle on the lowest route that was found from the adatom's lowest site to a copy of it, less that site's energy. A structure counts as rearranged, and not as a site, if an atom of the slab has left its place, or if the adatom lies over 2 Å below where it would touch the slab from above (by covalent radii).", "energies_eV": {"barrier for hopping, in the easiest direction": {"r²SCAN+rVV10": 1.104, "rev-vdW-DF2": 0.812, "RPBE": 0.994}, "adsorption energy": {"r²SCAN+rVV10": -4.769, "rev-vdW-DF2": -4.044, "RPBE": -3.814}}, "agreement_between_methods": ["The barrier for hopping spans 0.292 eV among these 3 methods, or 30% of their mean size.", "The adsorption energy spans 0.955 eV among these 3 methods, or 23% of their mean size.", "They agree on the sign of each energy that more than one of them gives."], "rates_per_second": {"about": "At 25, 100, 250 and 400 °C, for crossing one copy of that saddle from the site that its barrier counts from, by transition-state theory with no tunnelling or recrossing. Every method takes r²SCAN+rVV10's prefactors, which treat the adatom alone, on a held slab, as a quantum harmonic oscillator. The prefactors haven't been checked against measurements, and an error of 0.1 eV in a barrier changes a rate 49-fold at 25 °C and 5.6-fold at 400 °C.", "hopping, in the easiest direction": {"prefactor": "1.2e13, 1.2e13, 1.1e13, 1.1e13 (from vibrations of 8.2, 8.4 and 8.4 THz at the site, and 6.8 and 7.7 THz across the saddle)", "r²SCAN+rVV10": "2.7e-6, 1.5e-2, 2.7e2, 6.1e4", "rev-vdW-DF2": "2.3e-1, 1.3e2, 1.7e5, 9.4e6", "RPBE": "2.0e-4, 4.5e-1, 3.1e3, 4.1e5", "fastest_over_slowest": "8.6e4, 8.8e3, 6.5e2, 1.5e2"}}, "routes_in_r²SCAN+rVV10": {"barrier for hopping, in the easiest direction": "Routes of this height span the whole plane. On the corrected potential one of them has 2 moves, of 2.2 and 2.2 Å, and advances by (3.8, 0.0) Å."}, "sites_and_saddles_in_r²SCAN+rVV10": {"lowest site": {"nearest_neighbours_A": "3 Si at 2.47, 1 Si at 2.50, 3 Co at 2.56", "height_over_the_clean_slab's_outermost_atom_A": 0.88, "most_displaced_atom_of_the_slab": "Si, by 0.15 Å", "adatom's_Bader_charge_e": 1.75, "adatom's_Hirshfeld_moment_muB": 0.0, "change_in_the_work_function_eV": -0.44, "atoms_around_the_adatom_A": "Al 0.00 0.00 0.00; Si -2.01 1.16 -0.85; Si 0.00 -2.32 -0.85; Si 2.01 1.16 -0.85; Si 0.00 0.00 -2.50; Co -1.82 -1.05 -1.47; Co 0.00 2.10 -1.47; Co 1.82 -1.05 -1.47"}, "saddle of the hop": {"energy_over_the_lowest_site_eV": 1.104, "nearest_neighbours_A": "1 Co at 2.35, 2 Si at 2.51", "height_over_the_clean_slab's_outermost_atom_A": 1.46, "most_displaced_atom_of_the_slab": "Co, by 0.13 Å", "adatom's_Bader_charge_e": 1.18, "adatom's_Hirshfeld_moment_muB": 0.0, "change_in_the_work_function_eV": -0.38, "adatom's_rough_share_of_the_motion_along_the_path": 0.94, "atoms_around_the_adatom_A": "Al 0.00 0.00 0.00; Co 0.59 -0.34 -2.25; Si -1.36 -1.47 -1.51; Si 0.59 1.92 -1.51; Si 2.46 -1.42 -1.48; Si -1.32 0.76 -2.93; Co -3.19 -0.31 -2.13; Co -1.32 2.92 -2.13; Si 0.56 -2.51 -2.94; Si 2.46 0.77 -2.94; Si -3.22 1.86 -1.49"}, "other site 1": {"energy_over_the_lowest_site_eV": 1.018, "nearest_neighbours_A": "1 Co at 2.32", "height_over_the_clean_slab's_outermost_atom_A": 1.4, "most_displaced_atom_of_the_slab": "Co, by 0.25 Å", "adatom's_Bader_charge_e": 1.21, "adatom's_Hirshfeld_moment_muB": 0.0, "change_in_the_work_function_eV": -0.32, "atoms_around_the_adatom_A": "Al 0.00 0.00 0.00; Co 0.00 0.00 -2.32; Si -1.90 -1.10 -1.42; Si 1.90 -1.10 -1.42; Si 0.00 2.20 -1.42; Si -1.90 1.10 -2.88; Si 0.00 -2.20 -2.88; Si 1.90 1.10 -2.88"}}, "clean_surface": {"work_function_eV": {"r²SCAN+rVV10": 5.36, "rev-vdW-DF2": 5.28, "RPBE": 5.04}}, "free_atom": {"moment_muB": {"r²SCAN+rVV10": 1.0, "rev-vdW-DF2": 1.0, "RPBE": 1.0}}, "run_times": ["r²SCAN+rVV10 relaxation of a clean slab (81 atoms): 831 s on 16 vCPUs (AMD EPYC).", "search for sites and paths on the learned potential PET-OMat-S v1.0.0 (82 atoms): 87 s on 8 vCPUs (AMD EPYC).", "r²SCAN+rVV10 single points that steer the search in the DFT code, 3 runs (82 atoms): 16 s each on one H100.", "search for sites and paths on the learned potential PET-OMAD-S v1.0.0, corrected to the DFT points so far, 3 runs (82 atoms): 90 to 191 s each on 8 vCPUs (AMD EPYC, Intel Xeon).", "r²SCAN+rVV10 points that settle a minimum, and its search for lower states, in the DFT code, 2 runs (82 atoms): 41 to 53 s each on one H100.", "r²SCAN+rVV10 points that settle a saddle, and its search for lower states, in the DFT code (82 atoms): 53 s on one H100.", "r²SCAN+rVV10 single point of a clean slab, with the search for lower states, in the DFT code (81 atoms): 349 s on 16 vCPUs (AMD EPYC).", "r²SCAN+rVV10 states of a free atom in the DFT code (1 atoms): 249 s on 8 vCPUs (AMD EPYC).", "r²SCAN+rVV10 single points for the adatom's vibrations in the DFT code, 2 runs (82 atoms): 21 to 22 s each on one H100.", "rev-vdW-DF2 relaxation of a clean slab, 2 runs (81 atoms): 42 to 301 s each on 16 vCPUs (AMD EPYC).", "rev-vdW-DF2 single point of a clean slab, with the search for lower states, in the DFT code (81 atoms): 312 s on 16 vCPUs (AMD EPYC).", "rev-vdW-DF2 states of a free atom in the DFT code (1 atoms): 147 s on 8 vCPUs (AMD EPYC).", "rev-vdW-DF2 points that settle a minimum, and its search for lower states, in the DFT code (82 atoms): 24 s on one H100.", "rev-vdW-DF2 points that settle a saddle, and its search for lower states, in the DFT code (82 atoms): 45 s on one H100.", "RPBE relaxation of a clean slab, 2 runs (81 atoms): 31 to 265 s each on 16 vCPUs (AMD EPYC, Intel Xeon).", "RPBE single point of a clean slab, with the search for lower states, in the DFT code (81 atoms): 216 s on 16 vCPUs (AMD EPYC).", "RPBE states of a free atom in the DFT code (1 atoms): 41 s on 8 vCPUs (AMD EPYC).", "RPBE points that settle a minimum, and its search for lower states, in the DFT code (82 atoms): 30 s on one H100.", "RPBE points that settle a saddle, and its search for lower states, in the DFT code (82 atoms): 35 s on one H100."]}